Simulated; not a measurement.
{"property": "core-level binding energies and their shifts (XPS)", "surface": "bare amorphous InGaZnO₄", "species": "Hhfac (hexafluoroacetylacetone (enol)), adsorbed whole. 1 of its C is bonded to 1 O of the surface; 1 of its O is bonded to 1 Ga of the surface; 1 of its O is bonded to 1 Zn of the surface. Within the slab 1 Ga–O bond opened.", "structure_from": "r²SCAN+rVV10 in our DFT code relaxed it, after a search with a learned potential. It's the lowest structure found in which the adsorbate stays whole, but the search also met a lower product of a reaction. In that functional it lies at -2.25 eV from the clean slab and the free adsorbate.", "slab": "The slab was cut from a glass that the learned potential PET-MAD-S 1.6 quenched from the melt, and that r²SCAN+rVV10 relaxed to zero stress. Its lower part is held, and carries three split water molecules. That potential placed the water, and annealed the slab, and r²SCAN+rVV10 then chose among several forms. Here its cell has 53 O, 12 Zn, 12 In, 12 Ga, 8 H, 5 C and 6 F in all, on 1.16 nm², which makes 0.86 of the added species per nm². This is one patch of 1.2 nm² of one glass, whose sites differ from each other and from other patches'.", "definition": "A binding energy is the energy that takes one electron out of that atom's core shell, with the other electrons relaxed and the nuclei held, as in the main line of an X-ray photoelectron spectrum (XPS). It counts from the clean face's vacuum level, with the substrate's own lines held where they are on the clean face, as spectra are aligned in practice. A measured spectrum counts from the sample's Fermi level, and so lies several eV lower, so it's the distances between the lines here, the substrate's included, that compare with one. A shift is this line less the other, so that a positive one is a higher binding energy. Its initial-state part is the change in the depth of the shell's Kohn–Sham level without a hole, and its final-state part is the rest, which is negative where the hole is better screened. Satellites, multiplets and vibrations are left out.", "method": "Plane-wave PAW DFT in VASP 6.6.1, in r²SCAN, HSE06 and PBEsol, all on that one structure, with a cutoff of 450 eV, real-space projectors, Gaussian smearing of 0.05 eV, the Γ point, and the Coulomb kernel cut off across the vacuum. The PAW files are O, Zn, In_d, Ga_d, H, C and F. Each energy is the difference of two self-consistent total energies, with and without the hole (ΔSCF). The hole is spherical and has no spin, and the rest of the core is frozen. The runs have no spin. The electron leaves the slab. Our own classical correction turns the thin slab, with a hole in every cell, into a thick solid with one hole. It treats the hole as a charge in a layered dielectric (after Komsa and Pasquarello, Phys. Rev. Lett. 110, 095505, 2013), whose permittivity is the slab's own answer to a field in r²SCAN. With a hole the bands' fillings are held, with few or no empty bands, so VASP's warnings of too few bands and of their order are expected. The energy is minimised until a step gains under 3 meV, or for at most 16 steps (twice, if those still gain over 30), in PBEsol from the ground state's orbitals, and then in each other functional from the last one's. That aims at the state which grows out of the ground state, though where the hole pulls an empty level down, electrons can drift into it. Charges are Bader's, from critic2, and count the hole's own. They're only a rough guide to a shift, since a hole makes its atom's basin swell, and the border between two atoms of one element moves easily. So a species' gain of Bader electrons overstates what the hole draws from the slab, most of all where its atom is bonded to the surface. A bond here is a distance within about 0.4 Å of the sum of two covalent radii.", "scale": "The calculation gives only differences, so each functional is made to match one measured line of each element, which no shift depends on: O 1s at 539.9 eV in H2O gas (as given by Ozaki et al., 2016); C 1s at 290.84 eV in CH4 gas (as given by Wang and Chong, 2025); F 1s at 694.31 eV in HF gas (as given by Beach, 1985); Zn 2p3/2 at 1021.8 eV from the Fermi level in zinc (as given by the X-Ray Data Booklet), with HSE06 made to match r²SCAN on ZnMe2 gas instead; Ga 2p3/2 at 1116.4 eV from the Fermi level in gallium (as given by the X-Ray Data Booklet), with HSE06 made to match r²SCAN on GaMe3 gas instead; In 3d5/2 at 443.9 eV from the Fermi level in indium (as given by the X-Ray Data Booklet), with HSE06 made to match r²SCAN on InMe3 gas instead. ", "known_errors": "Our lab check was on OH, water and small molecules on oxides, half of them on TiO₂. r²SCAN missed 14 measured shifts between two lines of one element in one sample by 0.30 eV on average, or 11% of their mean size (HSE06 by 0.31 eV and PBEsol by 0.29 eV), and by 1.1 at most, and had the right sign in 14 of the 14 of 0.2 eV or more. It missed 4 distances between lines of unlike elements by 0.34 eV on average, or 0.16% (HSE06 by 0.26 eV and PBEsol by 0.53 eV), and by 0.5 at most. That met our own marks. It had no case like this one, with such a species on this sort of substrate, so these values' errors may be larger. The scale of Zn, Ga and In is set in a metallic crystal, and carries over to other materials less well. On such scales r²SCAN's binding energies of gases were off from measurements by -0.1 to +0.1 eV for Sn, -1.2 to -0.3 eV for Ti, -1.1 to -0.3 eV for Cr, +0.3 to +0.4 eV for Fe and +0.2 to +0.9 eV for Co (at most 0.3%), and no other element was tested. A distance between such a line and another element's has that error too, and shifts between like compounds should be surer. On the molecules by which we chose the PAW files, r²SCAN's shifts differed on average from those of all-electron PySCF, whose whole core relaxes, by 0.03 eV for O (2%; 8 molecules; 0.05 eV in the final-state part alone), 0.05 eV for C (1%; 10 molecules; 0.03 eV in the final-state part alone), 0.03 eV for F (3%; 8 molecules; 0.01 eV in the final-state part alone), 0.14 eV for Zn (6%; 3 molecules; 0.29 eV in the final-state part alone), 0.04 eV for Ga (2%; 4 molecules; 0.29 eV in the final-state part alone) and 0.04 eV for In (2%; 3 molecules; 0.08 eV in the final-state part alone). In tests on a few insulators and semiconductors, a line moved by 0.03 eV on average and 0.16 at most with the holes twice as far apart, at the same coverage (21 holes, in PBEsol); by 0.03 eV on average and 0.10 at most with a thicker slab (9 holes, in PBEsol); by 0.01 eV on average and 0.08 at most with a finer k-mesh (15 holes, in PBEsol); by 0.03 eV on average and 0.13 at most with a cutoff of 600 eV and exact projectors (9 holes, in r²SCAN). Between our thin slabs of one compound, the distance of the substrate's own lines from each other varies by up to about 0.4 eV (0.7 in SrTiO₃). No shift of a surface species from a free molecule was checked against measurements, and such a one also has the error of the face's vacuum level. The lines are for this coverage, and include the field of the species in the other cells. In three PBEsol tests outside metals, a quarter of the coverage moved a line by 0.14 to 0.37 eV, or 14 to 27% of the species' change to the vacuum level. A line also depends on its structure: bonds 0.02 Å shorter moved one molecule's Hf 4f by 0.22 eV.", "substrate": {"about": "Its own lines are of a hole on one atom near the clean slab's middle, which is only 5 Å under its outermost atoms, moved by their initial-state shifts to the mean of that element's atoms there.", "binding_energy_eV": {"In 3d5/2": {"r²SCAN": 450.38, "HSE06": 450.5, "PBEsol": 450.19}, "Ga 2p3/2": {"r²SCAN": 1123.01, "HSE06": 1123.15, "PBEsol": 1122.76}, "Zn 2p3/2": {"r²SCAN": 1027.16, "HSE06": 1027.3, "PBEsol": 1027.0}, "O 1s": {"r²SCAN": 536.04, "HSE06": 536.05, "PBEsol": 536.09}}, "standard_deviation_of_those_atoms'_levels_in_r²SCAN_eV": {"In": 0.25, "Ga": 0.2, "Zn": 0.23, "O": 0.27}, "electronic_permittivity_in_the_slab's_middle_in_r²SCAN": 4.1, "change_of_the_vacuum_level_from_the_clean_face's_in_r²SCAN_eV": 0.04}, "lines": [{"line": "O 1s", "atom": "O1", "which_is": "O in Hhfac, bonded to H and C, and to Ga of the surface", "atoms_like_it_with_itself": 1, "bond_lengths_ang": {"H": [1.08], "C": [1.5], "surface Ga": [1.9]}, "hydrogen_bonds": ["donated to O, 1.39 Å from the H"], "height_over_the_clean_face's_outermost_heavy_atom_ang": -0.1, "binding_energy_eV": {"r²SCAN": 539.03, "HSE06": 539.12, "PBEsol": 538.95}, "shifts": [{"from": "the substrate's own line", "eV": {"r²SCAN": 2.99, "HSE06": 3.07, "PBEsol": 2.87}, "initial-state_part_in_r²SCAN_eV": 2.02, "final-state_part_in_r²SCAN_eV": 0.97}, {"from": "free Hhfac's O bonded to H and C", "eV": {"r²SCAN": -1.41, "HSE06": -1.29, "PBEsol": -1.44}, "initial-state_part_in_r²SCAN_eV": 0.23, "final-state_part_in_r²SCAN_eV": -1.64}], "in_r²SCAN": {"bader_charge_without_and_with_the_hole_e": [-1.18, -0.71], "species'_gain_of_bader_electrons_with_the_hole": 0.29, "correction_for_the_hole's_images_already_included_eV": 2.87}}, {"line": "C 1s", "atom": "C2", "which_is": "C in Hhfac, bonded to O and 2 C, and to O of the surface", "atoms_like_it_with_itself": 1, "bond_lengths_ang": {"O": [1.5], "C": [1.5, 1.55], "surface O": [1.35]}, "height_over_the_clean_face's_outermost_heavy_atom_ang": 0.7, "binding_energy_eV": {"r²SCAN": 294.59, "HSE06": 294.85, "PBEsol": 294.44}, "shifts": [{"from": "free Hhfac's C bonded to O and 2 C (the one at 294.33 eV in r²SCAN, 1.31, 1.36 and 1.52 Å from its heavy neighbours)", "eV": {"r²SCAN": 0.26, "HSE06": 0.36, "PBEsol": 0.18}, "initial-state_part_in_r²SCAN_eV": 1.14}], "in_r²SCAN": {"bader_charge_without_and_with_the_hole_e": [1.08, -0.02], "species'_gain_of_bader_electrons_with_the_hole": 0.72, "correction_for_the_hole's_images_already_included_eV": 2.98}}, {"line": "F 1s", "atom": "F3", "which_is": "F in Hhfac, bonded to C", "atoms_like_it_with_itself": 3, "bond_lengths_ang": {"C": [1.34]}, "height_over_the_clean_face's_outermost_heavy_atom_ang": 2.5, "binding_energy_eV": {"r²SCAN": 693.57, "HSE06": 693.64, "PBEsol": 693.49}, "shifts": [{"from": "free Hhfac's F bonded to C (the mean of 3 such atoms, at 694.56 eV in r²SCAN, which lie from 694.52 to 694.63)", "eV": {"r²SCAN": -0.99, "HSE06": -0.94, "PBEsol": -1.03}, "initial-state_part_in_r²SCAN_eV": -0.2, "final-state_part_in_r²SCAN_eV": -0.79}], "in_r²SCAN": {"bader_charge_without_and_with_the_hole_e": [-0.66, 0.07], "species'_gain_of_bader_electrons_with_the_hole": 0.17, "correction_for_the_hole's_images_already_included_eV": 3.22}}, {"line": "F 1s", "atom": "F4", "which_is": "F in Hhfac, bonded to C", "atoms_like_it_with_itself": 3, "bond_lengths_ang": {"C": [1.33]}, "height_over_the_clean_face's_outermost_heavy_atom_ang": 2.3, "binding_energy_eV": {"r²SCAN": 694.15, "HSE06": 694.23, "PBEsol": 694.03}, "shifts": [{"from": "free Hhfac's F bonded to C (the mean of 3 such atoms, at 694.42 eV in r²SCAN)", "eV": {"r²SCAN": -0.27, "HSE06": -0.25, "PBEsol": -0.34}, "initial-state_part_in_r²SCAN_eV": 0.51, "final-state_part_in_r²SCAN_eV": -0.78}], "in_r²SCAN": {"bader_charge_without_and_with_the_hole_e": [-0.66, 0.07], "species'_gain_of_bader_electrons_with_the_hole": 0.13, "range_of_the_like_atoms'_initial-state_shifts_from_this_one_eV": [-0.13, 0.12], "correction_for_the_hole's_images_already_included_eV": 3.19}}, {"line": "O 1s", "atom": "O5", "which_is": "O in Hhfac, bonded to C, and to Zn of the surface", "atoms_like_it_with_itself": 1, "bond_lengths_ang": {"C": [1.33], "surface Zn": [1.99]}, "hydrogen_bonds": ["accepted from O, 1.39 Å from the H"], "height_over_the_clean_face's_outermost_heavy_atom_ang": 0.2, "binding_energy_eV": {"r²SCAN": 538.02, "HSE06": 538.01, "PBEsol": 538.02}, "shifts": [{"from": "the substrate's own line", "eV": {"r²SCAN": 1.99, "HSE06": 1.97, "PBEsol": 1.93}, "initial-state_part_in_r²SCAN_eV": 0.98, "final-state_part_in_r²SCAN_eV": 1.01}, {"from": "free Hhfac's O bonded to C", "eV": {"HSE06": -0.9, "PBEsol": -0.93}, "initial-state_part_in_r²SCAN_eV": 0.19, "final-state_part_in_r²SCAN_eV": -1.07}], "in_r²SCAN": {"bader_charge_without_and_with_the_hole_e": [-1.22, -0.72], "species'_gain_of_bader_electrons_with_the_hole": 0.22, "correction_for_the_hole's_images_already_included_eV": 2.93}}, {"line": "C 1s", "atom": "C6", "which_is": "C in Hhfac, bonded to O and 2 C", "atoms_like_it_with_itself": 1, "bond_lengths_ang": {"O": [1.33], "C": [1.34, 1.51]}, "height_over_the_clean_face's_outermost_heavy_atom_ang": 1.0, "binding_energy_eV": {"r²SCAN": 292.79, "HSE06": 292.99, "PBEsol": 292.68}, "shifts": [{"from": "free Hhfac's C bonded to O and 2 C (the one at 294.47 eV in r²SCAN, 1.23, 1.43 and 1.54 Å from its heavy neighbours)", "eV": {"r²SCAN": -1.67, "HSE06": -1.74, "PBEsol": -1.68}, "initial-state_part_in_r²SCAN_eV": -0.43, "final-state_part_in_r²SCAN_eV": -1.24}], "in_r²SCAN": {"bader_charge_without_and_with_the_hole_e": [0.62, -0.52], "species'_gain_of_bader_electrons_with_the_hole": 0.22, "correction_for_the_hole's_images_already_included_eV": 3.01}}, {"line": "C 1s", "atom": "C7", "which_is": "C in Hhfac, bonded to 3 F and C", "atoms_like_it_with_itself": 1, "bond_lengths_ang": {"F": [1.33, 1.34, 1.34], "C": [1.55]}, "height_over_the_clean_face's_outermost_heavy_atom_ang": 1.8, "binding_energy_eV": {"r²SCAN": 297.72, "HSE06": 298.01, "PBEsol": 297.48}, "shifts": [{"from": "free Hhfac's C bonded to 3 F and C (the one at 299.11 eV in r²SCAN, 1.34, 1.34, 1.34 and 1.52 Å from its heavy neighbours)", "eV": {"r²SCAN": -1.39, "HSE06": -1.35, "PBEsol": -1.41}, "initial-state_part_in_r²SCAN_eV": -0.38, "final-state_part_in_r²SCAN_eV": -1.01}], "in_r²SCAN": {"bader_charge_without_and_with_the_hole_e": [1.89, 0.93], "species'_gain_of_bader_electrons_with_the_hole": 0.19, "correction_for_the_hole's_images_already_included_eV": 3.14}}, {"line": "C 1s", "atom": "C8", "which_is": "C in Hhfac, bonded to 3 F and C", "atoms_like_it_with_itself": 1, "bond_lengths_ang": {"F": [1.33, 1.33, 1.39], "C": [1.51]}, "height_over_the_clean_face's_outermost_heavy_atom_ang": 1.5, "binding_energy_eV": {"r²SCAN": 298.19, "HSE06": 298.53, "PBEsol": 297.88}, "shifts": [{"from": "free Hhfac's C bonded to 3 F and C (the one at 298.76 eV in r²SCAN, 1.32, 1.34, 1.35 and 1.54 Å from its heavy neighbours)", "eV": {"r²SCAN": -0.57, "HSE06": -0.51, "PBEsol": -0.67}, "initial-state_part_in_r²SCAN_eV": 0.49, "final-state_part_in_r²SCAN_eV": -1.06}], "in_r²SCAN": {"bader_charge_without_and_with_the_hole_e": [1.82, 0.84], "species'_gain_of_bader_electrons_with_the_hole": 0.17, "correction_for_the_hole's_images_already_included_eV": 3.08}}, {"line": "C 1s", "atom": "C9", "which_is": "C in Hhfac, bonded to H and 2 C", "atoms_like_it_with_itself": 1, "bond_lengths_ang": {"H": [1.08], "C": [1.34, 1.5]}, "height_over_the_clean_face's_outermost_heavy_atom_ang": 1.4, "binding_energy_eV": {"r²SCAN": 290.5, "HSE06": 290.64, "PBEsol": 290.47}, "shifts": [{"from": "free Hhfac's C bonded to H and 2 C", "eV": {"r²SCAN": -1.29, "HSE06": -1.2, "PBEsol": -1.34}, "initial-state_part_in_r²SCAN_eV": 0.02, "final-state_part_in_r²SCAN_eV": -1.31}], "in_r²SCAN": {"bader_charge_without_and_with_the_hole_e": [0.02, -1.2], "species'_gain_of_bader_electrons_with_the_hole": 0.21, "correction_for_the_hole's_images_already_included_eV": 3.01}}, {"line": "Zn 2p3/2", "atom": "Zn10", "which_is": "surface Zn bonded to 3 O, and to O of the species", "atoms_like_it_with_itself": 1, "bond_lengths_ang": {"O": [1.89, 1.98, 2.01], "species O": [1.99]}, "height_over_the_clean_face's_outermost_heavy_atom_ang": -1.6, "binding_energy_eV": {"r²SCAN": 1027.3, "HSE06": 1027.44, "PBEsol": 1027.17}, "shifts": [{"from": "the substrate's own line", "eV": {"r²SCAN": 0.14, "HSE06": 0.14, "PBEsol": 0.17}, "initial-state_part_in_r²SCAN_eV": -0.06, "final-state_part_in_r²SCAN_eV": 0.2}], "in_r²SCAN": {"bader_charge_without_and_with_the_hole_e": [1.33, 1.93], "correction_for_the_hole's_images_already_included_eV": 2.66}}, {"line": "O 1s", "atom": "O11", "which_is": "surface O bonded to Ga, and to C of the species", "atoms_like_it_with_itself": 1, "bond_lengths_ang": {"Ga": [1.84], "species C": [1.35]}, "height_over_the_clean_face's_outermost_heavy_atom_ang": 0.0, "binding_energy_eV": {"r²SCAN": 537.73, "HSE06": 537.79, "PBEsol": 537.73}, "shifts": [{"from": "the substrate's own line", "eV": {"r²SCAN": 1.69, "HSE06": 1.74, "PBEsol": 1.64}, "initial-state_part_in_r²SCAN_eV": 0.71, "final-state_part_in_r²SCAN_eV": 0.98}], "in_r²SCAN": {"bader_charge_without_and_with_the_hole_e": [-1.2, -0.7], "correction_for_the_hole's_images_already_included_eV": 2.87}}, {"line": "Ga 2p3/2", "atom": "Ga12", "which_is": "surface Ga bonded to 3 O, and to O of the species", "atoms_like_it_with_itself": 1, "bond_lengths_ang": {"O": [1.79, 1.82, 1.86], "species O": [1.9]}, "height_over_the_clean_face's_outermost_heavy_atom_ang": -2.0, "binding_energy_eV": {"r²SCAN": 1123.68, "HSE06": 1123.85, "PBEsol": 1123.42}, "shifts": [{"from": "the substrate's own line", "eV": {"r²SCAN": 0.67, "HSE06": 0.7, "PBEsol": 0.66}, "initial-state_part_in_r²SCAN_eV": 0.41, "final-state_part_in_r²SCAN_eV": 0.26}], "in_r²SCAN": {"bader_charge_without_and_with_the_hole_e": [1.87, 2.25], "correction_for_the_hole's_images_already_included_eV": 2.64}}], "agreement_of_the_functionals": {"shifts_whose_sign_they_agree_on": 14, "shifts_whose_sign_they_disagree_on": 0, "their_mean_span": "0.10 eV, or 9% of the shifts' mean size"}, "clean_face's_top_atoms'_binding_energies_in_r²SCAN_eV": ["Ga bonded to 4 O, 2.5 Å deep: 1122.68", "Ga bonded to 4 O, 1.2 Å deep: 1123.17", "Zn bonded to 3 O, 3.0 Å deep: 1027.48", "Zn bonded to 3 O, 1.9 Å deep: 1028.13", "O bonded to Ga and In, 0.0 Å deep: 535.19", "O bonded to 2 Ga and Zn, 3.1 Å deep: 536.43", "O bonded to Zn and 2 Ga, 0.9 Å deep: 537.14", "O bonded to Ga, Zn and In, 2.0 Å deep: 536.06", "O bonded to Ga, Zn and In, 2.1 Å deep: 536.50", "O bonded to 3 Ga, 2.8 Å deep: 535.98", "O bonded to 3 Ga, 1.5 Å deep: 537.15", "O bonded to 2 Ga, 0.4 Å deep: 535.70"], "structure": {"about": "In Å, with z along the outward normal. The atoms with lines are numbered, and the rest of the species and the slab's nearest atoms follow.", "cell_ang": [[10.829, 0.0, 0.0], [0.318, 10.751, 0.0], [0.0, 0.0, 24.0]], "atoms": ["O1 0.00 0.00 0.00", "C2 0.43 -1.17 0.82", "F3 -0.85 -0.19 2.57", "F4 4.31 -0.57 2.41", "O5 2.06 1.22 0.34", "C6 2.48 0.22 1.12", "C7 -0.71 -1.32 1.86", "C8 3.88 0.41 1.63", "C9 1.76 -0.86 1.45", "Zn10 2.61 1.70 -1.51", "O11 0.46 -2.31 0.08", "Ga12 0.10 -0.08 -1.90", "F -0.43 -2.31 2.70", "F -1.87 -1.58 1.26", "F 4.75 0.46 0.54", "F 4.05 1.57 2.26", "H 2.15 -1.61 2.11", "H 0.76 0.74 0.17", "O 0.78 1.54 -2.26", "O -1.09 -0.75 -3.10", "Ga 1.80 -2.54 -1.15", "O 1.34 -1.36 -2.45", "O 2.98 3.52 -1.89", "O 3.86 0.39 -2.39", "Zn 4.82 -1.10 -1.37", "Ga 0.30 -1.66 -4.13", "O 6.53 -0.47 -1.59", "O 2.46 6.43 -1.51", "Zn 5.90 1.20 -2.24", "Ga 3.41 0.11 -4.17", "In 4.20 3.59 -3.63", "O 3.64 -2.39 -0.80", "Zn 7.85 -0.72 -2.93", "O 3.51 1.87 -4.74", "Ga 1.82 4.89 -2.25", "In -0.05 2.83 -3.68", "O 5.78 3.05 -2.27"]}, "run_times": ["the ground state of a slab in VASP, in PBEsol and then r²SCAN and then HSE06, with its answer to a field (108 atoms): 1,670 s on 16 vCPUs (Intel Xeon).", "a core hole of a slab in VASP, in PBEsol and then r²SCAN and then HSE06, 12 runs (108 atoms): 981 to 1,714 s each on 16 vCPUs (AMD EPYC, Intel Xeon)."]}